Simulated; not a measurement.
{"formula": "Fe8As", "space_group": "I4/mmm", "property": "plasma frequency and Fermi velocity", "method": {"name": "r²SCAN", "program": "The DFT code and BoltzTraP2 26.3.1", "known_error": "In our tests on 28 metals, its plasma frequencies missed the measured ones by 13% in the median and were mostly too high, most of all in the magnets Fe and FeSn, at 1.7 and 2.6 times the measured."}, "notes": ["BoltzTraP2 interpolated the bands from 1188 irreducible k-points. The sums over the Fermi surface are at 300 K, without spin–orbit coupling. The plasma frequency is Drude's, unscreened. All electrons are taken to have one mean free path λ, which isn't calculated. Correlations that make electrons heavier are left out.", "These are the figures of the magnetic order that is given, and can change much with that order.", "The remaining notes are on the crystal's structure and ground state.", "r²SCAN puts the magnetic metals Cr, Fe and Co too low in energy beside many of their compounds, so one that has been made can seem unstable, most of all where that element is among its competing phases.", "r²SCAN can give a metal moments that are too large, or that the real one lacks, and can choose the wrong order."], "values": {"plasma_frequency_eV": 3.93, "rms_fermi_velocity_1e5_m_per_s": 3.44, "resistivity_times_mean_free_path_1e-16_ohm_m2": 12.8, "lowest_plasma_frequency_eV": 3.48, "highest_plasma_frequency_eV": 4.7, "resistivity_times_mean_free_path_along_best_axis_1e-16_ohm_m2": 9.78, "resistivity_times_mean_free_path_along_worst_axis_1e-16_ohm_m2": 15.1, "spin_polarisation_of_current_percent": 36}, "structure": {"cell": {"a": 7.41, "c": 3.99}, "sites": [["Fe", "8h", 0.3345, 0.3345, 0], ["Fe", "8i", 0.332, 0, 0], ["As", "2a", 0, 0, 0]], "relaxed_in": "r²SCAN", "starting_structure": "a calculated one from the Alexandria database"}, "ground_state": {"method": "r²SCAN", "program": "dft", "energy_above_hull_meV_per_atom": 84, "magnetic_order": "ferromagnetic"}, "notes_on_the_results": {"notes": ["The plasma frequency is 3.48 eV in the ab plane and 4.70 along c, with a root mean square of 3.93.", "The resistivity times λ is 15.1 × 10⁻¹⁶ Ω m² in the ab plane and 9.78 along c, with a harmonic mean of 12.8.", "The mean plasma frequency is 3.24 eV for the majority spin and 2.22 eV for the minority spin, which add in squares. In these sums the two spins have 0.16 and 0.45 states per eV and atom, with root-mean-square velocities of 5.60 and 2.26 × 10⁵ m/s. With one relaxation time, the current's spin polarisation is 36%, in favour of the majority spin."]}, "run_times": {"this_property": ["r²SCAN single point with band energies, 10 runs (9 atoms, 1,029 k-points, spin-polarised): from 16 s (bands at 84 k-points) to 29 s (bands at 320 k-points) on 16 vCPUs (AMD EPYC), summing to 3.8 min.", "BoltzTraP2, band interpolation and Boltzmann transport, 4 runs (9 atoms): from 11 s (14 bands, 84 irreducible k-points) to 28 s (14 bands, 1,188 irreducible k-points) on 4 vCPUs (AMD EPYC), summing to 75 s.", "Together these used 66 vCPU-minutes."]}}